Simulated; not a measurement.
{"formula": "C14H18Cl2CrN2", "space_group": "P-1", "property": "band gap", "method": {"name": "HSE06, without phonons or spin–orbit coupling", "program": "dft", "known_error": "In our tests on 44 magnetic insulators of 3d metals, HSE06 missed the measured gap, mostly an edge of absorption, by 0.7 eV on average, and was usually too wide."}, "notes": ["The least direct gap is taken within one spin.", "Excitations within a partly filled d shell can absorb light far below this gap.", "Coordinates of k are in the reciprocal axes of the conventional cell.", "The remaining notes are on the crystal's structure and ground state.", "r²SCAN+rVV10 can choose the wrong magnetic order, or give one to a crystal that really has none."], "caution": "The crystal's structure or ground state is in some doubt; see the notes after the results.", "structure": {"cell": {"a": 7.701, "b": 7.515, "c": 7.814, "alpha": 115.39, "beta": 112.55, "gamma": 94.75}, "sites": [["N", "2i", 0.2792, 0.1092, 0.2619], ["H", "2i", 0.0479, 0.2386, 0.4658], ["H", "2i", 0.0732, 0.3771, 0.337], ["H", "2i", 0.1944, 0.6558, 0.2709], ["H", "2i", 0.2049, 0.4954, 0.6189], ["H", "2i", 0.2584, 0.7111, 0.0026], ["H", "2i", 0.2748, 0.9638, 0.6206], ["H", "2i", 0.2944, 0.8691, 0.8966], ["H", "2i", 0.4621, 0.5081, 0.2276], ["H", "2i", 0.4925, 0.7895, 0.0222], ["Cr", "1a", 0, 0, 0], ["C", "2i", 0.152, 0.3505, 0.4697], ["C", "2i", 0.3191, 0.2713, 0.4517], ["C", "2i", 0.3427, 0.7217, 0.4025], ["C", "2i", 0.3643, 0.8381, 0.0278], ["C", "2i", 0.3861, 0.8918, 0.5964], ["C", "2i", 0.4224, 0.0254, 0.238], ["C", "2i", 0.4923, 0.6406, 0.3777], ["Cl", "2i", 0.1129, 0.2069, 0.8883]], "relaxed_in": "r²SCAN+rVV10", "starting_structure": "a measured one from the Crystallography Open Database"}, "values": {"band_gap_eV": 3.88, "gap_type": "between opposite spins", "valence_top_at": "zone-boundary point k = (0.5, 0.5, −0.5)", "conduction_bottom_at": "zone-boundary point k = (0.5, −0.5, 0)", "least_direct_gap_eV": 3.99, "least_direct_gap_at": "zone-boundary point k = (0, 0.5, 0)"}, "ground_state": {"method": "r²SCAN+rVV10", "program": "dft", "energy_above_hull_meV_per_atom": 133, "band_gap_eV": 2.32, "magnetic_order": "ferromagnetic", "kind_of_order_is_decided_in_this_method": false}, "notes_on_the_results": {"notes": ["The valence top is in the majority spin, and the conduction bottom in the other.", "The remaining notes are on the crystal's structure and ground state.", "Its volume ends 7% smaller than in the measured structure from which it began. The calculation leaves out thermal and zero-point expansion.", "The magnetic order is undecided, since the lowest states are too close to rank with confidence. The spins lie 7.5 Å or more apart and hardly couple, so they would be paramagnetic at all but the lowest temperatures.", "The gap depends on the order: in r²SCAN+rVV10 and on the same k-points, another state, with opposed spins and no net moment, has a gap that is 0.11 eV wider."]}, "run_times": {"this_property": ["HSE06 single point with band energies (37 atoms, 3×3×3 k-mesh, bands at 7 k-points, spin-polarised): 46 s on 16 vCPUs (AMD EPYC)."]}}